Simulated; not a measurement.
{"formula": "FeNb4C2S4", "space_group": "P2/m", "property": "magnetic moments under pressure", "method": {"name": "r²SCAN, from cells of slightly less and more volume with the shape and atoms relaxed, at 0 K", "program": "dft", "known_error": "In our tests of r²SCAN on three strongly magnetic metals, the net moment's fall with pressure was within 12% of the measured one in two of them, but three times too small in YFe₂, and in 29 crystals whose d ln m/d ln V was 1 or more, another meta-GGA found no magnetic order in half, and typically differed by a factor of two in the rest."}, "notes": ["The remaining notes are on the crystal's structure and ground state.", "r²SCAN can give a metal moments that are too large, or that the real one lacks, and can choose the wrong order.", "r²SCAN puts the magnetic metals Cr, Fe and Co too low in energy beside many of their compounds, so this crystal's energy above the hull may be too high."], "caution": "Some of these results are doubtful; see the notes after them.", "structure": {"cell": {"a": 5.755, "b": 3.317, "c": 8.817, "beta": 101.89}, "sites": [["Fe", "1a", 0, 0, 0], ["Nb", "2m", 0.1199, 0, 0.3688], ["Nb", "2n", 0.3715, 0.5, 0.6326], ["C", "1f", 0, 0.5, 0.5], ["C", "1g", 0.5, 0, 0.5], ["S", "2m", 0.271, 0, 0.8251], ["S", "2n", 0.2314, 0.5, 0.1729]], "relaxed_in": "r²SCAN", "starting_structure": "a calculated one from the Materials Project"}, "values": {"log_moment_slope_with_log_volume": 0.15, "hydrostatic_bulk_modulus_GPa": 124}, "ground_state": {"method": "r²SCAN", "program": "dft", "energy_above_hull_meV_per_atom": 18, "magnetic_order": "antiferromagnetic"}, "notes_on_the_results": {"notes": ["With 2% less and more volume (steps of 0.02 in ln V), and the shape and atoms relaxed, in the same magnetic order, the pressure changes by +2.61 and −2.36 GPa, which is a bulk modulus of 124 GPa. Each 1% of volume changes a by 0.28%, b by 0.28% and c by 0.42%, and the angles too.", "The integral of the spin density's size, which is 0.37 μB per atom, changes by −0.49% when squeezed and by +0.11% when stretched, so d ln m/d ln V is 0.15.", "Its elastic constants didn't settle whether the structure is mechanically stable, and these results are for it with its symmetry kept."]}, "run_times": {"this_property": ["r²SCAN relaxation in a fixed cell, 7 runs (22 atoms, 280 k-points, spin-polarised): from 78 s (2 steps) to 4.9 min (4 steps) on 16 vCPUs (Intel Xeon), summing to 22 min."]}}